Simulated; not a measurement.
{"formula": "Cu2ZnSnSeS3", "space_group": "P1", "property": "elastic stiffness", "method": {"name": "r²SCAN, from the stresses under strains of about 1% with the atoms relaxed, at 0 K", "program": "dft", "known_error": "In our tests of r²SCAN on semiconductors and insulators without moments, the bulk modulus was typically 6% from the measured one (167 crystals), and the shear modulus 4%, mostly too high (57)."}, "notes": ["The constants are the independent ones, in Voigt's notation, with x along a and y in the plane of a and b.", "The first three moduli are a polycrystal's, as Hill's means of Reuss's and Voigt's bounds, and they give the sound speeds and the Debye temperature. The hydrostatic bulk modulus is a single crystal's, in the limit of zero pressure. The minimum conductivity is Cahill's estimate of what vibrations alone would carry in the same solid fully disordered, at high temperature, and isn't the crystal's.", "An elastically stable crystal can still have unstable vibrations.", "The values leave out spin–orbit coupling.", "The remaining notes are on the crystal's structure and ground state.", "r²SCAN puts Cu's and Ag's filled d levels too high, so such a compound's gap is typically 0.6 to 1.1 eV too narrow, and can close."], "values": {"bulk_modulus_GPa": 73.6, "shear_modulus_GPa": 30.7, "young_modulus_GPa": 80.9, "poisson_ratio": 0.32, "elastically_stable": true, "elastic_constants_GPa": {"C11": 97.8, "C12": 61.0, "C13": 61.3, "C22": 98.0, "C23": 61.3, "C33": 99.2, "C44": 42.9, "C55": 43.6, "C66": 42.6, "C14": 0.1, "C15": -0.9, "C16": 0.6, "C24": 0.1, "C25": 0.2, "C26": 0.0, "C34": 0.0, "C35": -0.9, "C36": 0.3, "C45": 0.4, "C46": 0.8, "C56": 0.0}, "density_g_per_cm3": 4.9, "hydrostatic_bulk_modulus_GPa": 73.6, "bulk_modulus_bounds_GPa": [73.6, 73.6], "shear_modulus_bounds_GPa": [28.2, 33.2], "universal_anisotropy_index": 0.9, "bulk_over_shear_modulus": 2.4, "young_moduli_along_x_y_z_GPa": [51.0, 51.2, 51.9], "linear_compressibilities_along_x_y_z_per_TPa": [4.61, 4.58, 4.4], "longitudinal_sound_speed_km_per_s": 4.83, "transverse_sound_speed_km_per_s": 2.5, "mean_sound_speed_km_per_s": 2.8, "debye_temperature_K": 304, "minimum_lattice_thermal_conductivity_W_per_m_K": 0.73}, "structure": {"cell": {"a": 5.484, "b": 5.479, "c": 6.722, "alpha": 114.16, "beta": 114.22, "gamma": 89.84}, "sites": [["Cu", "1a", 0, 0, 0], ["Cu", "1a", 0.2061, 0.736, 0.4715], ["Zn", "1a", 0.4732, 0.5179, 0.9916], ["Sn", "1a", 0.7311, 0.2601, 0.4845], ["Se", "1a", 0.5979, 0.1151, 0.7468], ["S", "1a", 0.1143, 0.6496, 0.7428], ["S", "1a", 0.3364, 0.3847, 0.2277], ["S", "1a", 0.8604, 0.8702, 0.2272]], "relaxed_in": "r²SCAN", "starting_structure": "a calculated one from the Materials Project"}, "ground_state": {"method": "r²SCAN", "program": "dft", "energy_above_hull_meV_per_atom": 13, "magnetic_order": "none"}, "run_times": {"this_property": ["r²SCAN relaxation in a fixed cell for the elastic constants, 12 runs (8 atoms, 1,690 k-points): from 3.5 min (5 steps) to 7.1 min (6 steps) on 16 vCPUs (AMD EPYC), summing to 63 min."]}}